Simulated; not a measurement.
{"film": "amorphous SiBCN with 8% H", "gas": "CO₂", "method": "Plane-wave PAW DFT in VASP 6.6.1, at Γ, in fixed periodic cells with one neutral molecule or atom of the gas. The learned potential PET-MAD-S 1.6, with D3, proposed the sites and paths, and chose the optimiser's steps. Any structure here was then relaxed on r²SCAN+rVV10's own forces, with a cutoff of 400 eV and VASP's standard PAW datasets for most non-metals. Those settings also gave the vibrations, and leave multiple bonds such as N₂'s about 1% too long. Energies are single points at those structures, with more accurate datasets and a cutoff of 600 eV, in r²SCAN+rVV10, rev-vdW-DF2, PBE0-D3(BJ) and r²SCAN. The last lacks long-range dispersion, and any of them may prefer another site or path than the first's. Spin is assumed to be absent. Energies have no zero-point or thermal term, unless they say so.", "cells": "The film is modelled by 5 periodic cells, with no surface, which were chosen from 12 for a low energy and a wide gap. Each was built from chosen groups, with no dangling bond, by Wooten, Winer and Weaire's bond switching on our own rough springs, at a chosen 2.3 g/cm³, so its chemistry is assumed, and a deposited film has more defects. The learned potential PET-MAD-S 1.6 then relaxed each, with or without a brief anneal, and kept whichever of 20 or more local disturbances lowered it, and r²SCAN+rVV10 relaxed it to zero stress. Relaxing them broke a few bonds in four of the five, so their gaps may be those of defects. This case tried 5 of them, with their atoms relaxed again in VASP.", "check_against_measurements": "This case has no verdict of its own. r²SCAN+rVV10's medians, with zero-point energy, were compared with measurements by marks that were set beforehand. Plain, melt-quenched amorphous SiO₂ passes, against silica glass. For He, Ne, H₂, O₂, Ar and N₂ the barriers to diffusion are off by 0.11 eV (14%) on average, and the permeabilities, at 200 to 1,000 °C, by a factor of 5. With Kr too, the permeabilities' activation energies are off by 0.16 eV (19%). Ar's barriers are too high, and O₂'s and N₂'s too low. SiO₂ of ordinary density that was built by bond switching is too open: its permeabilities are about 30 times too high, and their activation energies just miss their mark of 25%. A looser set of four barriers to diffusion, whose real films may differ from these cells, is off by 44%, and misses its mark of 35%. He's in amorphous ZrSiO₄ is within 1%, and water's is too low by under 10% in SiO₂ and by about a quarter in porous SiCOH, but H₂'s in hydrogenated carbon is six times too high. Against membranes that probably have pores or defects, with no mark, the activation energies of He and H₂ in SiC:H are six to eight times too high, and in the most methylated SiCOH, He's is about 20% too high and CO₂'s a third of the measured one. So a deposited film may pass a gas far more easily than these cells do.", "known_errors": "These are of the barrier to permeation in r²SCAN+rVV10, with percentages of the values' mean size. A case's cells scatter by 0.42 eV (37%) on average, as a standard deviation, so a median of five is itself rough. In cells of 22 films, nearly all of light elements, eight k-points or single points in a second code (our DFT code) each moved it by under 0.01 eV (under 1%) on average. Relaxing at the final settings moved it by 0.02 eV (1%), mostly through one cell that fell by a fifth. In the learned potential, eight copies of the cell with one molecule lowered it by 0.04 eV (3%) on average, and by up to 0.12 eV, in the 20 that converged. A harder search from another seed gave the same value, to 0.03 eV, in 24 of 28 cells, a lower one in two, a higher one in one, and no path in one. ", "film_alone": {"atoms_in_a_cell": {"Si": 28, "B": 24, "N": 54, "C": 8, "H": 10}, "density_g_per_cm3": 2.39, "median_gap_at_Γ_eV": {"r²SCAN+rVV10": 2.67, "rev-vdW-DF2": 2.27, "PBE0-D3(BJ)": 4.09, "r²SCAN": 2.69}}, "definitions": "A cell's path is the lowest that was found on which the gas can go on without end, in any one direction, through the periodic film. A window is a narrow place between two voids, and a top is a maximum of the energy along a path. The barrier to permeation is the highest top's energy minus the free gas's, and is negative where the whole path lies below that. The barrier to diffusion is that top's energy minus the cell's lowest site's, for a gas that has come to equilibrium among the sites. The gas has to stay whole, with no new covalent bond, though it may bind to a metal's ion, and H₂O, NH₃, HF and H₂ to any cation. Nothing here includes pinholes, cracks, grain boundaries, pores wider than a cell or transport after a reaction, any of which can carry far more in a real film. The potential searched the windows, dropping any hop in which the gas reacts, and it alone shows that a path joins up. DFT converged those of its tops that could be the highest, and their rivals, and then relaxed to both sides of the highest. A ring is a loop of the film's bonds at that top. The gas is followed in straight lines from the top to the minima on both sides, and may cross the smallest ring well before or after the top, which counts only if that ring is still whole. A larger ring is also named if one was found around the gas at the top. A top's lowest vibration is taken for the one along the path, and is left out. The gas's vibrations are harmonic, with the film held. One whose force constant is negative or under 0.05 eV/Å² is listed as soft, and is raised to that wherever it's used. The film's strain energy is that of its atoms as they stand, with the gas taken away, minus the relaxed film's. Two of the film's atoms count as bonded up to 0.33 Å beyond their covalent radii's sum, but not a metal to a metal, Si or Ge, nor two cations that only share an edge. A bond is listed as broken or made only if their distance also changes by more than 0.5 Å.", "cells_with_a_value": 3, "doubts": ["Some of these results are doubtful; see the notes after them."], "median_barrier_to_permeation_eV": {"r²SCAN+rVV10": 0.73, "rev-vdW-DF2": 0.95, "PBE0-D3(BJ)": 0.78, "r²SCAN": 1.1}, "methods_with_dispersion_agree_on_that": {"on_the_sign": true, "spread_eV": 0.22, "as_a_percent_of_r²SCAN+rVV10's": 30}, "median_barrier_to_diffusion_eV": {"r²SCAN+rVV10": 1.29, "rev-vdW-DF2": 1.38, "PBE0-D3(BJ)": 1.28, "r²SCAN": 1.3}, "r²SCAN+rVV10's_medians_with_the_gas's_zero-point_energy_eV": {"permeation": 0.76, "diffusion": 1.29}, "rough_permeability": {"about": "By transition-state theory at each cell's highest top alone: (kT/h) × (q_top/q_gas) × exp(−E/kT) × L²/(3V) ÷ RT. E is the barrier to permeation with no zero-point energy, L the path's repeat and V the cell's volume. q_top is the partition function of the gas's vibrations there, less the lowest, and q_gas the free ideal gas's in a unit volume, both from the bottoms of their wells. Every method takes r²SCAN+rVV10's vibrations. For a dilute gas, the flux through a film is this times the difference in pressure, divided by the thickness. It leaves out other paths and tops, tunnelling, the film's own motion and any change in the film on heating. It's therefore uncertain by a power of ten at best, and by many where the barrier is high, the film is cold or the cells differ. At 25 °C the median cell's lowest site would be half full at about 1e3 Pa, above which the gas isn't dilute and this may not hold.", "median_log10_of_mol_per_m_s_Pa": {"25 °C": {"r²SCAN+rVV10": -28.8, "rev-vdW-DF2": -32.5, "PBE0-D3(BJ)": -29.7, "r²SCAN": -35.1}, "200 °C": {"r²SCAN+rVV10": -23.9, "rev-vdW-DF2": -26.3, "PBE0-D3(BJ)": -24.5, "r²SCAN": -27.9}, "400 °C": {"r²SCAN+rVV10": -21.4, "rev-vdW-DF2": -23.1, "PBE0-D3(BJ)": -21.8, "r²SCAN": -24.2}}, "r²SCAN+rVV10's_in_each_cell": {"25 °C": [-30.3, -28.8, -24.5], "200 °C": [-24.9, -23.9, -21.3], "400 °C": [-22.2, -21.4, -19.7]}}, "by_cell": {"cell 1": {"search": "The potential tried 72 windows and relaxed 40 hops among 16 sites, in 28,191 force calls. The path repeats after 11.1 Å. DFT was run at 2 of its 5 tops, and at 6 of rival paths.", "highest_top": {"energy_above_the_free_gas_eV": {"r²SCAN+rVV10": 0.8, "rev-vdW-DF2": 1.02, "PBE0-D3(BJ)": 0.78, "r²SCAN": 1.2}, "r²SCAN+rVV10": {"it_is": "a converged saddle", "zero-point_energy_above_the_free_gas's_eV": 0.04, "gas's_wavenumbers_per_cm": [110, 170, 180, 330, 570, 620, 1360, 2420], "gas's_bonds_Å": [1.164, 1.169], "nearest_contacts_Å": "O···H 2.05, O···H 2.18, O···N 2.54, O···N 2.57, O···N 2.63, O···Si 2.74", "gas's_Bader_charge": -0.07, "from_its_centre_to_the_untouched_film's_nearest_atom_Å": 2.17, "film's_largest_move_Å": "H 0.37", "film's_strain_energy_eV": 0.27, "film's_bonds_changed": "none", "gas's_atoms_from_its_centre_Å": "C -0.01 0.01 0.02; O 0.01 0.84 -0.81; O 0.00 -0.85 0.80", "film's_atoms_within_4_Å_of_that_centre": "H 1.75 -1.56 0.03; N 1.56 0.64 2.14; B -1.91 -1.33 -1.57; N -1.47 -2.36 -0.69; N 2.66 -1.11 -0.01; Si 2.75 0.36 0.96; N -0.76 2.21 1.89; H -0.58 2.93 -0.56; N -2.55 -0.94 1.45; H -1.38 1.56 2.38; B -3.21 -0.15 0.46; C -3.06 -0.43 -1.09; Si 0.79 2.11 2.55; Si -2.19 -2.51 0.85; C 2.83 1.96 0.02; N -1.50 -1.35 -2.94; N -1.71 1.51 -2.91; Si -3.01 1.23 -1.84; N -0.96 3.79 -0.18; H 2.11 -3.03 -1.39"}}, "barrier_to_diffusion_eV": {"r²SCAN+rVV10": 1.4, "rev-vdW-DF2": 1.51, "PBE0-D3(BJ)": 1.31, "r²SCAN": 1.4}, "the_step_across_that_top_in_r²SCAN+rVV10": {"gas's_move_Å": 2.7, "film's_largest_move_Å": 1.0, "smallest_ring_found_that_the_gas_passes_through": "Si₇B₄CN₁₀", "top_above_the_minima_on_its_two_sides,_at_the_relaxations'_settings_eV": [1.24, 0.23]}}, "cell 2": {"search": "The potential tried 71 windows and relaxed 12 hops among 11 sites, in 14,068 force calls. The path repeats after 11.1 Å. DFT was run at 2 of its 6 tops, and at 0 of rival paths.", "highest_top": {"energy_above_the_free_gas_eV": {"r²SCAN+rVV10": 0.73, "rev-vdW-DF2": 0.95, "PBE0-D3(BJ)": 0.78, "r²SCAN": 1.1}, "r²SCAN+rVV10": {"it_is": "a converged saddle", "zero-point_energy_above_the_free_gas's_eV": 0.03, "gas's_wavenumbers_per_cm": [90, 160, 230, 250, 550, 610, 1340, 2390], "gas's_bonds_Å": [1.164, 1.175], "nearest_contacts_Å": "O···H 2.04, O···H 2.13, C···N 2.53, O···H 2.65, O···N 2.69, O···B 2.76", "gas's_Bader_charge": -0.07, "from_its_centre_to_the_untouched_film's_nearest_atom_Å": 1.32, "film's_largest_move_Å": "H 1.24", "film's_strain_energy_eV": 0.56, "film's_bonds_changed": "none", "gas's_atoms_from_its_centre_Å": "C -0.01 0.02 0.02; O -1.10 -0.24 -0.30; O 1.11 0.22 0.29", "film's_atoms_within_4_Å_of_that_centre": "H 0.22 0.20 2.13; N -0.66 0.63 2.39; H 2.15 -1.59 -0.10; H -0.89 -2.83 0.23; N -0.08 -1.61 -2.70; N 2.16 -2.09 -0.98; Si -0.18 0.11 -3.15; N 0.88 3.02 -0.80; Si 0.67 -2.78 -1.56; B -0.40 2.09 2.54; N 0.27 2.94 1.53; N -1.91 0.65 -2.71; N -0.19 -3.41 -0.23; B 2.75 0.56 -1.99; Si -1.83 -0.61 2.86; B 2.26 2.63 -0.41; B 0.00 3.50 0.19; N -2.18 -2.05 1.95; C 1.67 0.67 -3.14; N 3.08 1.64 -1.08"}}, "barrier_to_diffusion_eV": {"r²SCAN+rVV10": 1.29, "rev-vdW-DF2": 1.38, "PBE0-D3(BJ)": 1.28, "r²SCAN": 1.3}, "the_step_across_that_top_in_r²SCAN+rVV10": {"gas's_move_Å": 5.0, "film's_largest_move_Å": 0.5, "smallest_ring_found_that_the_gas_passes_through": "Si₅B₄CN₈", "top_above_the_minima_on_its_two_sides,_at_the_relaxations'_settings_eV": [1.09, 1.15]}}, "cell 5": {"search": "The potential tried 72 windows and relaxed 14 hops among 29 sites, in 17,567 force calls. The path repeats after 11.0 Å. DFT was run at 1 of its 2 tops, and at 1 of rival paths.", "highest_top": {"energy_above_the_free_gas_eV": {"r²SCAN+rVV10": 0.48, "rev-vdW-DF2": 0.59, "PBE0-D3(BJ)": 0.57, "r²SCAN": 0.86}, "r²SCAN+rVV10": {"it_is": "a converged saddle", "zero-point_energy_above_the_free_gas's_eV": 0.01, "gas's_wavenumbers_per_cm": [120, 180, 260, 290, 450, 580, 1260, 2160], "gas's_bonds_Å": [1.19, 1.193], "nearest_contacts_Å": "O···H 1.92, C···C 2.37, O···B 2.39, O···H 2.62, O···N 2.65, O···H 2.66", "gas's_Bader_charge": -0.29, "from_its_centre_to_the_untouched_film's_nearest_atom_Å": 2.43, "film's_largest_move_Å": "H 0.21", "film's_strain_energy_eV": 0.27, "film's_bonds_changed": "none", "gas's_atoms_from_its_centre_Å": "C -0.05 -0.18 -0.06; O 1.01 -0.36 0.45; O -0.97 0.49 -0.40", "film's_atoms_within_4_Å_of_that_centre": "H -0.29 1.60 -1.81; C -0.56 -2.47 -0.39; N -1.17 1.09 2.18; Si -0.53 -2.31 1.51; B -1.83 1.99 1.25; Si -0.32 -2.05 -2.18; B 0.14 1.40 2.76; N 1.18 -1.25 -2.70; N 1.04 2.26 2.02; H 0.67 -0.74 3.06; N -2.21 -1.62 1.69; N -1.72 -1.08 -2.59; N -0.71 1.77 -2.72; N 0.38 -1.72 2.98; Si -2.26 -0.20 2.66; H -3.43 0.82 0.44; Si -1.44 0.42 -3.45; N -3.28 1.65 1.02; C -1.36 3.49 1.10; B -1.75 -3.44 -0.72; H 1.95 2.37 2.49; B 2.20 -2.26 -2.39"}}, "barrier_to_diffusion_eV": {"r²SCAN+rVV10": 1.11, "rev-vdW-DF2": 1.13, "PBE0-D3(BJ)": 1.14, "r²SCAN": 1.14}}}, "notes_on_the_results": {"doubts": ["The gas broke up or bonded to the film in 182 of the learned potential's 620 relaxations to a site. Those runs are left out. Many starts force it into tight places, so that share isn't a likelihood. Such a reaction could hold it more tightly, or carry it through in another form. A path also has to go round any hop in which it reacts, which can make the barrier far higher.", "There is no value in cells 3 and 4. The learned potential found no endless path on which the gas that it was shown stays whole, so DFT had none to try.", "A cell with no path may be one of the higher ones, which would leave the medians too low.", "In r²SCAN+rVV10 the gas reacts with the film on its way down from cell 5's highest top. That top is still counted, but the gas wouldn't stay whole on that path."]}, "run_times": ["r²SCAN+rVV10 relaxation and vibrations of the free gas, in VASP (3 atoms): 608 s on 16 vCPUs (Intel Xeon).", "single points in r²SCAN+rVV10, then rev-vdW-DF2, then r²SCAN, then PBE0-D3(BJ), in VASP, 14 runs (3 to 127 atoms): 222 to 2,116 s each on 16 vCPUs (AMD EPYC, Intel Xeon).", "r²SCAN+rVV10 relaxation of the film alone, in VASP, 5 runs (124 atoms): 172 to 258 s each on 16 vCPUs (AMD EPYC, Intel Xeon).", "the search for sites and paths with the learned potential PET-MAD-S 1.6, 5 runs (127 atoms): 1,152 to 5,566 s each on 16 vCPUs (AMD EPYC).", "r²SCAN+rVV10 relaxation of the gas at a site, in VASP, 15 runs (127 atoms): 127 to 1,010 s each on 16 vCPUs (AMD EPYC, Intel Xeon).", "r²SCAN+rVV10 search for the saddle at a top, in VASP, 12 runs (127 atoms): 343 to 989 s each on 16 vCPUs (AMD EPYC, Intel Xeon).", "r²SCAN+rVV10 relaxations from both sides of the highest top, in VASP, 3 runs (127 atoms): 1,390 to 1,570 s each on 16 vCPUs (AMD EPYC, Intel Xeon).", "single points in r²SCAN+rVV10, in VASP, 8 runs (124 atoms): 187 to 476 s each on 16 vCPUs (AMD EPYC).", "r²SCAN+rVV10 vibrations of the gas in the held film, in VASP, 8 runs (127 atoms): 792 to 1,499 s each on 16 vCPUs (AMD EPYC, Intel Xeon)."]}